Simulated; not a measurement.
{"formula": "Yb2HgO4", "space_group": "C2/m", "property": "orbital make-up of the electronic states", "method": {"name": "r²SCAN, with Löwdin's projections of the states", "program": "our DFT code", "known_error": "In our tests on 61 crystals, our DFT code and VASP agreed within 0.05 eV on a centre and 1 point on a share nine times in ten, but another choice of orbitals often changes a share by 10 to 60% of itself, and typically moves a centre by 0.1 eV, or by 0.3 for an early metal's d and 0.7 for a metal's p."}, "notes": ["Our DFT code projects the states on free atoms' orbitals, made orthogonal by Löwdin's method, and our own script averages over energy, so counts and shares are approximate.", "A shell's centre is the mean energy of the middle 80% of its filled states, over all its element's atoms, and its marks are the means around their 10% and 90% points. Its count includes its share of the bonds, so a formally empty shell has one too.", "What a shell has below the lowest energy that is counted, as in the 2s bands of N, O and F, is left out, so its count can be short.", "Energies are from the valence-band top, and states are counted down to −12 eV, or −17 for Hg 5d. A shell may have gaps between its marks, so its centre is a mean and needn't be a level. Weight in a distant band can pull a mark far out, and the centre too.", "The shares of the highest filled and the lowest empty state are means over any states that are degenerate with them. Those within 0.3 eV can differ, since a flatter band nearby can outweigh that state.", "The rest of the states lies in shells that aren't named, such as most elements' outer s, or in no orbital, as between the atoms. Most metals' empty p shells aren't projected on, so their neighbours' counts and shares take in part of that weight.", "The d shell of Yb is wide enough to take in part of the neighbours' states, so its weight in the filled states can be too high.", "These states are calculated without spin–orbit coupling, which would split Hg 5d and Yb 4f.", "The remaining notes are on the crystal's structure and ground state.", "r²SCAN binds trivalent Yb too weakly, by about 0.6 eV for each Yb atom beyond its usual error, and divalent YbCl₂ by 0.4, in our tests against measurement. It also puts Yb's filled 4f levels too high, which narrows the gap of a compound of divalent Yb or closes it.", "Beside the open 4f shell of trivalent Ce, Eu or Yb, the gap in r²SCAN usually opens at the 4f levels, and was 4 to 8 times too narrow in our tests on five oxides.", "With spin–orbit coupling a gap in r²SCAN is usually too narrow, so it needn't be nearer the real one than the gap without.", "r²SCAN can choose the wrong magnetic order, or give one to a crystal that really has none."], "caution": "The crystal's structure or ground state is in some doubt; see the notes after the results.", "values": {"filled_shells": {"Yb 5d": {"electrons_per_atom": 1.2, "centre_eV": -3.09, "lower_mark_eV": -5.3, "upper_mark_eV": -1.3}, "Yb 4f": {"electrons_per_atom": 13.1, "centre_eV": -1.34, "lower_mark_eV": -2.4, "upper_mark_eV": -0.3}, "Hg 5d": {"electrons_per_atom": 9.6, "centre_eV": -6.56, "lower_mark_eV": -7.3, "upper_mark_eV": -4.2}, "O 2p": {"electrons_per_atom": 5.0, "centre_eV": -2.35, "lower_mark_eV": -4.7, "upper_mark_eV": -0.7}}, "shares_within_0.3_eV_of_the_valence_band_top_percent": {"Yb 4f": 72, "O 2p": 25, "Yb 5d": 1, "Hg 5d": 1, "the rest": 1}, "shares_within_0.3_eV_of_the_conduction_band_bottom_percent": {"Yb 4f": 89, "O 2p": 8, "Yb 5d": 1, "the rest": 1}, "shares_of_the_highest_filled_state_percent": {"Yb 4f": 64, "O 2p": 33, "Yb 5d": 1, "the rest": 1}, "shares_of_the_lowest_empty_state_percent": {"Yb 4f": 90, "O 2p": 7, "Yb 5d": 2, "the rest": 1}}, "structure": {"cell": {"a": 13.411, "b": 3.544, "c": 9.958, "beta": 122.98}, "sites": [["Yb", "4i", 0.1183, 0, 0.4612], ["Yb", "4i", 0.3381, 0, 0.1996], ["Hg", "4i", 0.3874, 0, 0.8385], ["O", "4i", 0.0829, 0, 0.6523], ["O", "4i", 0.2668, 0, 0.3864], ["O", "4i", 0.2977, 0, 0.946], ["O", "4i", 0.4656, 0, 0.7163]], "relaxed_in": "r²SCAN", "starting_structure": "a guess, made by putting other elements into another crystal's structure, and relaxing or resizing it with learned potentials"}, "ground_state": {"method": "r²SCAN", "program": "our DFT code", "energy_above_hull_meV_per_atom": 10, "magnetic_order": "antiferromagnetic", "kind_of_order_is_decided_in_this_method": false}, "notes_on_the_results": {"notes": ["The remaining notes are on the crystal's structure and ground state.", "The magnetic order is undecided, since the lowest states are too close to rank with confidence.", "The gap depends on the order: in r²SCAN and on the same k-points, another state, with a net moment of 2.0 μB per formula unit, has a gap that is 0.15 eV narrower."]}, "run_times": {"this_property": ["Our DFT code, r²SCAN single point with density of states (14 atoms, 9×9×9 k-mesh, 17×17×17 k-mesh for the density of states, spin-polarised): 37 min on 16 vCPUs (Intel Xeon)."]}}